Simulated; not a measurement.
{"formula": "Ba5Ta2O9(O2)", "space_group": "C2/c", "property": "refractive index and optical absorption", "method": {"name": "r²SCAN by independent particles, moved to HSE06's gap, without excitons, local fields, phonons or spin–orbit coupling", "program": "dft", "known_error": "In our tests on 54 crystals with direct gaps over 1.2 eV, it missed the refractive index measured below the gap by 3% on average, while Abbe numbers were about a quarter too high, and absorption near the edge was often only half the measured."}, "notes": ["The onsets share the error of HSE06's gap. In our tests on 35 oxides of early transition metals to which it gave over 4 eV, HSE06's gap was always wider than the measured one, mostly an edge of absorption, by 1.0 eV on average.", "Coordinates of k are in the reciprocal axes of the conventional cell.", "The remaining notes are on the crystal's structure and ground state.", "In a wide-gap oxide of Ti, V, Nb, Ta, Mo or W, the gap in r²SCAN is typically 0 to 15% below the measured edge of absorption, by our tests."], "structure": {"cell": {"a": 6.081, "b": 10.473, "c": 18.379, "beta": 91.6}, "sites": [["Ba", "4e", 0, 0.1628, 0.25], ["Ba", "8f", 0.0013, 0.4992, 0.3615], ["Ba", "8f", 0.0102, 0.1641, 0.4771], ["Ta", "8f", 0.0086, 0.1674, 0.6702], ["O", "4e", 0, 0.6859, 0.25], ["O", "8f", 0.0271, 0.0067, 0.6234], ["O", "8f", 0.1055, 0.4635, 0.5008], ["O", "8f", 0.2069, 0.2438, 0.8925], ["O", "8f", 0.2187, 0.0972, 0.757], ["O", "8f", 0.2403, 0.256, 0.3722]], "relaxed_in": "r²SCAN", "starting_structure": "a guess, made by putting other elements into another crystal's structure, and relaxing or resizing it with learned potentials"}, "values": {"refractive_index_at_long_wavelengths": 1.95, "electronic_permittivity": 3.8, "refractive_index_at_589_nm": 1.98, "refractive_index_at_589_nm_by_polarisation": {"at 19° from c": 1.98, "along b": 1.98, "at 21° from a": 2.0}, "birefringence_at_long_wavelengths": 0.019, "birefringence_at_589_nm": 0.021, "abbe_number": 40, "onset_of_direct_absorption_at_1_per_μm_eV": 5.1, "onset_above_band_gap_eV": 0.45, "onset_of_direct_absorption_at_10_per_μm_eV": 6.14, "direct_absorption_at_589_nm_per_μm": 0, "efficiency_of_an_ideal_solar_cell_0.5_μm_thick_by_direct_absorption_percent": 0.0}, "ground_state": {"method": "r²SCAN", "program": "dft", "energy_above_hull_meV_per_atom": 0, "magnetic_order": "none"}, "notes_on_the_results": {"notes": ["Every transition is moved up by 1.09 eV, which makes the least direct gap 4.67 eV, as in HSE06. That is also its band gap, to within 0.02 eV.", "The transition across r²SCAN's least direct gap, at a point near k = (0.14, 0, −0.07), is weak: its Kane energy 2|p|²/m is 0.05 eV, as a mean over polarisations. That is summed over the 2 transitions within about 0.03 eV of the lowest. The first transition at that point whose mean Kane energy is 1 eV or more lies 1.55 eV higher.", "Direct absorption that is under 1 per μm, but can still matter in a thick piece, begins at the least direct gap of 4.67 eV.", "Some polarisation reaches 1 per μm at 4.72 eV, and at 5.14 eV all of them do, a spread of 0.42 eV. The first polarisation lies along b and the last at 32° from c, 90° apart. In between, the strongest absorption falls back to 1.2 per μm, at 4.88 eV.", "Up to 12 eV, the mean ε₂, smoothed, has peaks of 4.6 at 8.6 eV and 4.9 at 10.6 eV."]}, "run_times": {"this_property": ["HSE06 single point with band energies (36 atoms, 9 k-points, bands at 3 k-points): 36 s on 16 vCPUs (AMD EPYC).", "r²SCAN single point with independent-particle optics, 2 runs (36 atoms, 32 k-points): 45 s (1 k-point for the optics, 136 empty bands) and 12 min (189 empty bands) on 16 vCPUs (AMD EPYC).", "Together these used 3.5 vCPU-hours."]}}